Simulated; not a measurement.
{"formula": "Sr2ZnMoO6", "space_group": "I4/m", "property": "point defect", "of": {"defect": "N on O's site", "site": ["O", "4e", 0, 0, 0.2607]}, "method": {"name": "HSE06 supercell at one k-point, with the atoms held where r²SCAN left them after a search in PBEsol, and corrected for its size", "program": "VASP 6.6.1, with our DFT code for the band gap and the permittivities, and pydefect 0.10.1 for the correction"}, "notes": ["VASP then ran HSE06 on six of the defect's structures and on the perfect cell, with the atoms held. Those are the states that were stable in r²SCAN or might become so, and the hybrid hasn't tested any other charge. The valence-band top is the perfect cell's highest level, moved by r²SCAN's step from its k-point to the true top, and the gap of 3.6 eV is HSE06's by our DFT code.", "Only the nearest neighbours are listed, so longer bonds may be left out.", "In such a compound of Mo, HSE06's gap may be too wide as well as too narrow, and the levels' depths err with it.", "The remaining notes are on the crystal's structure and ground state.", "The gap in r²SCAN is typically 20 to 30% too narrow, by our tests."], "caution": "Some of these results are doubtful; see the notes after them.", "values": {"host_band_gap_eV": 3.64, "stable_charges": null, "transition_levels": [{"charges": "+3/+2", "above_valence_band_eV": 1.3, "below_conduction_band_eV": 2.34}, {"charges": "+2/-1", "above_valence_band_eV": null, "below_conduction_band_eV": null}]}, "structure": {"cell": {"a": 5.562, "c": 8.019}, "sites": [["Sr", "4d", 0, 0.5, 0.25], ["Zn", "2a", 0, 0, 0], ["Mo", "2b", 0, 0, 0.5], ["O", "4e", 0, 0, 0.2607], ["O", "8h", 0.2189, 0.302, 0]], "relaxed_in": "r²SCAN", "starting_structure": "a measured one from the Crystallography Open Database"}, "ground_state": {"method": "r²SCAN", "program": "our DFT code", "energy_above_hull_meV_per_atom": 3, "magnetic_order": "none"}, "notes_on_the_results": {"notes": ["Charges from +3 to −1 were calculated, in a supercell of 60 atoms whose images lie 9.7 Å apart. There, at one mean-value k-point, away from Γ, VASP relaxed 19 defect structures with PBEsol, and then, with r²SCAN, the best at each charge that the defect held. A relaxation stops, often at its first step in the second functional, once it is predicted to gain under 4 meV more in the first or 8 meV in the second, and that gain is counted. One that runs out of steps may have up to 50 meV left. The size correction (after Kumagai and Oba) uses a static permittivity of 30 to 37 by axis. Of two sites it is on the one that is lowest at a charge of −1, by 0.08 eV in PBEsol. Its other charges were started only there, and on another site its levels may differ.", "The study in r²SCAN has these doubts. The closed shell at a charge of +1 came out unstable beside a stable open one, from whose structure it wasn't started. So a lower form or spin of it may have been missed, and its energy and levels aren't settled. That charge may be the lowest in mid-gap, so the energy there isn't settled. The hybrid ran only on its structures, so a level beside a charge of +1 isn't settled here either.", "As the Fermi level rises through the gap, the defect's charge seems to go from +3 to +2, then −1. (+3/+2) lies 1.30 eV above the valence-band top and 2.34 eV below the conduction-band bottom. (+2/−1) isn't settled, and came out 1.69 eV above the valence-band top and 1.95 eV below the conduction-band bottom. It takes more than one electron at once (negative U), and there the charge +1 lies 0.20 eV higher and 0 lies 0.69 eV higher.", "Counting from the valence-band top, the study from r²SCAN's energies, in the same gap, has (+3/+2) at 1.19 eV; (+2/−1) at 1.64 eV. Not all of that study's levels are settled.", "At a charge of −1, it has 1 Mo at 1.77 Å and 1 Zn at 2.03 Å, where O had 1 Mo at 1.92 Å and 1 Zn at 2.09 Å. At a charge of +2, with one unpaired electron and 62% of the atoms' spin on one N, it has 1 O at 1.36 Å and 1 Zn at 2.07 Å, where O had 1 Mo at 1.92 Å and 1 Zn at 2.09 Å (of which 1 Mo is now 2.18 Å away), and one O atom has moved 1.6 Å towards the defect's site. At a charge of +3, it has 2 O at 1.35 to 1.60 Å and 1 Mo at 1.97 Å, where O had 1 Mo at 1.92 Å and 1 Zn at 2.09 Å (of which 1 Zn is now 3.42 Å away), and lies 1.6 Å off the site.", "At a charge of +3, HSE06 leaves a force of 1.0 eV/Å, net of any in the perfect cell, on an atom, so that state might gain up to some tenths of an eV by relaxing."], "on_the_method": {"known_error": "Only two deep acceptors' levels were checked, which were 0.06 and 0.13 eV deeper than measured."}}, "run_times": {"this_property": ["Our DFT code, r²SCAN single point (10 atoms, 4×4×4 k-mesh): 12 s on 4 vCPUs (AMD EPYC 7R43).", "Our DFT code, HSE06 single point with band energies (10 atoms, 4×4×4 k-mesh, bands at 4 k-points): 35 s on 16 vCPUs (AMD EPYC).", "Our DFT code, r²SCAN single point with band energies (10 atoms, 6×6×6 k-mesh, bands at 4 k-points): 8 s on 4 vCPUs (AMD EPYC).", "Our DFT code, r²SCAN DFPT Γ-point phonons, permittivity and Born charges with their ground state (10 atoms, 5×5×5 k-mesh, further k-points of its own for the field's response): 21 s on 16 vCPUs (AMD EPYC).", "pydefect, finite-size charge corrections, 30 runs: 1 to 4 s each on 4 vCPUs (AMD EPYC), summing to 70 s.", "Its runs, timed or not, include those on the perfect crystal, and the semilocal search for the defect's structures."]}}